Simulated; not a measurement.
{"formula": "GeAsSe", "space_group": "Pnna", "property": "Seebeck coefficient against doping and temperature", "of": {"carriers": "electrons"}, "method": {"name": "Boltzmann equation at a constant relaxation time, on r²SCAN's bands with spin–orbit coupling and without rVV10", "program": "The DFT code and BoltzTraP2 26.3.1", "known_error": "In our only tests with gaps over 1 eV in r²SCAN, on three oxides and TiCoSb, whose gaps reach 2.2 eV, it fell short of all 14 measured coefficients, typically by a third. Our checks add no k-points between the lines that a note describes, so a value can occasionally be off by several times what they show, above all where many bands cross near an edge, as in a supercell."}, "notes": ["Each mass is that of one parabolic band with as many electrons and the same conductivity or Seebeck coefficient.", "The values without an axis are for grains of all orientations side by side.", "While one sign of carrier conducts, the coefficient depends on how the relaxation time changes with energy, and not on its length. The second set of values has scattering in proportion to the density of states, which in doped crystals missed measurements by more, nearly always falling short, and sometimes had the wrong sign.", "The highest power factor is sought among the dopings of 10¹⁷ to 10²¹ per cm³ that give the coefficient the carriers' own sign, and leave the Fermi level within 0.5 eV of the gap.", "Doping only moves the Fermi level in the static crystal's bands, which is crude at 10²¹ per cm³. Phonon drag and polarons are left out, and whether the crystal can be so doped or so heated isn't calculated.", "The remaining notes are on the crystal's structure and ground state.", "The gap in r²SCAN+rVV10 is typically 20 to 30% too narrow, by our tests."], "structure": {"cell": {"a": 5.085, "b": 10.188, "c": 11.907}, "sites": [["Ge", "4c", 0.25, 0, 0.2343], ["Ge", "4d", 0.7052, 0.25, 0.25], ["As", "8e", 0.0785, 0.5855, 0.8688], ["Se", "8e", 0.0716, 0.6566, 0.39]], "relaxed_in": "r²SCAN+rVV10", "starting_structure": "a measured one from the Crystallography Open Database"}, "values": {"net_doping_per_cm3": [1e+18, 1e+19, 1e+20, 1e+21], "seebeck_coefficient_microvolt_per_K": {"300 K": [-531, -336, -168, -56], "600 K": [-649, -452, -261, -96], "900 K": [-702, -504, -308, -123]}, "seebeck_coefficient_with_scattering_by_density_of_states_microvolt_per_K": {"300 K": [-454, -259, -88, -12], "600 K": [-560, -363, -175, -44], "900 K": [-627, -429, -236, -78]}, "seebeck_coefficient_by_axis_microvolt_per_K": {"a": {"300 K": [-536, -341, -172, -64], "600 K": [-658, -461, -270, -107], "900 K": [-713, -515, -319, -134]}, "b": {"300 K": [-525, -330, -167, -60], "600 K": [-650, -453, -263, -98], "900 K": [-704, -506, -310, -124]}, "c": {"300 K": [-532, -337, -164, -43], "600 K": [-638, -440, -248, -80], "900 K": [-686, -488, -292, -105]}}, "conductivity_over_relaxation_time_1e18_per_ohm_m_s": {"300 K": [0.054, 0.53, 5.0, 34], "600 K": [0.042, 0.41, 4.0, 29], "900 K": [0.032, 0.32, 3.1, 25]}, "conductivity_over_relaxation_time_by_axis_1e18_per_ohm_m_s": {"a": {"300 K": [0.054, 0.54, 5.1, 39], "600 K": [0.044, 0.44, 4.3, 34], "900 K": [0.036, 0.36, 3.5, 29]}, "b": {"300 K": [0.051, 0.5, 4.5, 33], "600 K": [0.038, 0.38, 3.7, 28], "900 K": [0.03, 0.3, 2.9, 24]}, "c": {"300 K": [0.057, 0.56, 5.3, 32], "600 K": [0.042, 0.42, 4.0, 26], "900 K": [0.031, 0.31, 3.0, 21]}}, "undoped_seebeck_coefficient_microvolt_per_K": {"900 K": -651}, "undoped_seebeck_coefficient_with_scattering_by_density_of_states_microvolt_per_K": {"900 K": -922}, "undoped_seebeck_coefficient_by_axis_microvolt_per_K": {"a": {"900 K": -840}, "b": {"900 K": -642}, "c": {"900 K": -476}}, "undoped_conductivity_over_relaxation_time_1e18_per_ohm_m_s": {"900 K": 0.00026}, "undoped_conductivity_over_relaxation_time_by_axis_1e18_per_ohm_m_s": {"a": {"900 K": 0.00026}, "b": {"900 K": 0.00024}, "c": {"900 K": 0.00027}}, "undoped_carriers_of_each_sign_per_cm3": {"900 K": 6200000000000000.0}, "fermi_level_above_the_conduction_band_bottom_eV": {"300 K": [-0.09, -0.03, 0.05, 0.18], "600 K": [-0.26, -0.14, -0.01, 0.16], "900 K": [-0.45, -0.27, -0.09, 0.13]}, "conductivity_mass_in_electron_masses": {"300 K": [0.52, 0.53, 0.57, 0.82], "600 K": [0.68, 0.68, 0.71, 0.96], "900 K": [0.87, 0.87, 0.9, 1.1]}, "seebeck_mass_in_electron_masses": {"300 K": [1.3, 1.4, 1.6, 1.9], "600 K": [1.7, 1.7, 1.7, 1.7], "900 K": [1.7, 1.7, 1.7, 1.5]}, "highest_power_factor_over_relaxation_time_1e10_W_per_m_K2_s": {"300 K": 17, "600 K": 35, "900 K": 44}, "doping_at_that_power_factor_per_cm3": {"300 K": 3e+20, "600 K": 4e+20, "900 K": 5e+20}, "seebeck_coefficient_at_that_power_factor_microvolt_per_K": {"300 K": -107, "600 K": -161, "900 K": -180}, "gap_of_these_bands_eV": 1.8}, "ground_state": {"method": "r²SCAN+rVV10", "program": "dft", "energy_above_hull_meV_per_atom": 0, "magnetic_order": "none"}, "notes_on_the_results": {"notes": ["The bands have a gap of 1.80 eV, against a gap of 1.82 eV without spin–orbit coupling.", "Within 0.3 eV of their bottom, the conduction bands have minima at a point near k = (0.26, 0.36, 0.5) (4 valleys), at Γ (one valley, 0.07 eV higher), at a point near k = (0.11, 0, 0) (2 valleys, 0.13 eV higher) and at a point near k = (0, 0.5, 0.31) (2 valleys, 0.30 eV higher). Here k is in the reciprocal axes of the conventional cell. Valleys with a barrier of under 15 meV between them count as one. Where two bands cross, the interpolation can make the crossing look like a valley.", "The sums count the calculated bands' states within 1.2 eV of the band edges, with BoltzTraP2's limit on the Fermi function's argument (fd._FD_XMAX) set to 60. For the second set, our script finds the mean squared velocity at each energy in bins of 0.005 meV, on up to eight randomly shifted k-meshes.", "BoltzTraP2 interpolated the bands from 457 k-points that symmetry leaves distinct, and misses further points near the edges by about 1 meV. The crystal's lattice planes lie up to 11.9 Å apart, so each k-point near a band edge was put on a line of 12 across the zone, at right angles to those planes. As a check, the sums were repeated with lines of half as many, and with a Fourier series that is smoother from one line to the next, each time with other random shifts. That changes the given tables of Seebeck coefficients and conductivities by 2% or less, with a coefficient's size taken as at least 86 μV/K and at most 500.", "The undoped values hang on the gap, and the coefficient above all on the assumption that electrons and holes have the same relaxation time. At 900 K they hold only for a perfect crystal, since a real one's defects can outnumber so few carriers. At 300 and 600 K so few carriers cross the gap that they aren't given."]}, "run_times": {"this_property": ["r²SCAN single point (24 atoms, 16 k-points): 13 s on 4 vCPUs (AMD EPYC).", "r²SCAN single point (24 atoms, 72 k-points): 9 s on 16 vCPUs (AMD EPYC).", "r²SCAN single point with band energies, 3 runs (24 atoms, 16 k-points): from 11 s (bands at 36 k-points) to 13 s (bands at 52 k-points) on 16 vCPUs (AMD EPYC), summing to 36 s.", "r²SCAN+SOC single point with band energies, 8 runs (24 atoms, 16 k-points): from 44 s (bands at 12 k-points) to 5.1 min (bands at 89 k-points) on 16 vCPUs, summing to 19 min.", "BoltzTraP2, band interpolation and Boltzmann transport, 3 runs (24 atoms, 24 bands): from 18 s (457 irreducible k-points) to 22 s (377 irreducible k-points) on 4 vCPUs (AMD EPYC), summing to 61 s.", "BoltzTraP2, band interpolation and search for valleys (24 atoms, 24 bands, 194 irreducible k-points): 7 s on 4 vCPUs (Intel Xeon).", "Together these used 5.5 vCPU-hours."]}}